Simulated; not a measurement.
{"material": "Cd(0001) on La₂SiO₅(−101) (X1 oxyorthosilicate structure)", "family": "metal films on oxides and halides", "design": {"metal": "Cd(0001)", "substrate": "La2SiO5(-101)"}, "interface": "Cd(0001) on La₂SiO₅(−101) (X1 oxyorthosilicate structure)", "metal_structure": "hcp", "model": "A clean film on a clean face, at 0 K. It is strained to a common cell with at least six of its atoms to a layer, and never to a smaller one or a multiple of that, even where the two lattices match, so it usually meets the face at many different sites. The work of adhesion is the work to part them, or twice the metal's surface energy if that is less. The contact angle follows from it by the Young–Dupré equation.", "method": "r²SCAN+rVV10 with PAW at 450 eV, in the DFT code. The learned potential PET-MAD searched for the face's reconstruction and the film's placing, and DFT relaxed the lowest that it found, with the ceramic's lower half held and the film's outer layers rigid. There is no dipole correction. Each material's crystal and surface energy, and an insulator's band edges, were calculated once beforehand, and aren't among this design's timed runs.", "check_against_measurements": {"summary": "The work of adhesion was compared with published wetting, mostly read at second hand (Harding 1970, Ogino 1973, Li 1992, Gladkikh 2015, and others). Nearly all is of liquid drops, whose works were divided by 0.78, the median ratio of the liquids' measured tensions to the calculated surface energies. On 46 pairs, changes were 0.73 J/m² off, against 0.84 for predicting none, but changes of substrate alone were no better than predicting none, and Fe, Co and Ni on silica came out about 1 J/m² too low. So the least change is supported only for a change of metal. A single contact angle, fitted to all pairs, does better, at 0.60. Pairs that reacted in the laboratory were left out, though some are allowed here, such as Ti on MgO. The angle was not scored, and the height and the barrier are unchecked. Three pairs that were found later, on Y₂O₃ and BaTiO₃, were missed by 0.4 to 0.6 J/m², and leave those figures nearly as they are. Only 16 of the listed crystals were compared, so the rest are unchecked, as are films of Sb, Bi and compounds.", "properties": {"work of adhesion": {"bar": "missed, with an error in a change of 0.73 J/m² where at most 0.45 was allowed, and 73% of signs right where 80% were needed", "least_change_taken_as_resolved": "0.8 J/m²"}}, "failed": {"a work of adhesion's change between two substrates": "an error in a change of 0.68 J/m², against a bar of 0.45 and 0.60 for predicting no change"}}, "work_of_adhesion_J_per_m2": 0.57, "work_to_part_J_per_m2": 0.57, "work_to_part_before_sides_relax_J_per_m2": 0.67, "work_to_part_by_PET_MAD_J_per_m2": 0.27, "given_back_as_sides_relax_J_per_m2": {"film": 0.05, "ceramic": 0.04}, "contact_angle_degrees": 76, "metal_surface_energy_J_per_m2": 0.46, "ceramic_surface_energy_mean_of_both_faces_J_per_m2": 0.92, "first_layer_above_highest_ceramic_atom_angstrom": 2.51, "first_layer_to_nearest_ceramic_atom": {"Cd–O": {"least_angstrom": 2.35, "mean_angstrom": 3.29, "film_atoms": 19, "film_atoms_near_the_least": 5, "near_means_within_angstrom": 0.35}, "Cd–La": {"least_angstrom": 3.61, "mean_angstrom": 3.98, "film_atoms": 19, "film_atoms_near_the_least": 8, "near_means_within_angstrom": 0.35}, "Cd–Si": {"least_angstrom": 3.44, "mean_angstrom": 4.37, "film_atoms": 19, "film_atoms_near_the_least": 5, "near_means_within_angstrom": 0.35}}, "in_the_top_angstrom_of_a_cell_of_the_bare_face": "5 O and 2 La", "area_angstrom2": 144.9, "film_principal_strains": [0.0682, -0.065], "angle_as_laid_between_film_shortest_in_plane_bond_and_face_shortest_repeat_degrees": 20.4, "k_mesh": [4, 2, 1], "electron_barrier_with_HSE06_edges_eV": 2.58, "ceramic_HSE06_gap_on_its_mesh_eV": 6.28, "barrier_range_over_the_middle_atoms_eV": 0.37, "barrier_definition": "The bulk's HSE06 conduction edge, lined up on the electrostatic potential at the slab's middle atoms, less the slab's r²SCAN+rVV10 Fermi level. The range is the span of those atoms' line-ups. That span is between single sites of a thin, relaxed slab, and isn't the mean's error. In 173 test designs the innermost atoms alone moved the mean by at most about 0.25 eV.", "bulk_HSE06_and_r2SCAN_edges_seconds_on_16_CPUs": 377, "crystals": ["La₂SiO₅ is indexed in P21/c, with a = 9.288 Å, b = 7.463 Å, c = 7.031 Å, β = 108.5°, as DFT relaxed it. It started from the Materials Project's entry mp-5152, which PET-MAD relaxed first."], "structure_relaxed_by_PET_MAD": {"cell_angstrom": [[0.0, 7.463, 0.0], [-19.409, 0.0, 0.0], [0.0, 0.0, 33.823]], "elements": ["O", "O", "O", "O", "O", "O", "O", "O", "O", "O", "La", "La", "La", "La", "Si", "Si", "Si", "Si", "La", "La", "La", "La", "O", "O", "O", "O", "O", "O", "O", "O", "O", "O", "O", "O", "O", "O", "O", "O", "O", "O", "O", "O", "La", "La", "La", "La", "Si", "Si", "Si", "Si", "La", "La", "La", "La", "O", "O", "O", "O", "O", "O", "O", "O", "O", "O", "O", "O", "O", "O", "O", "O", "O", "O", "O", "O", "La", "La", "La", "La", "Si", "Si", "Si", "Si", "La", "La", "La", "La", "O", "O", "O", "O", "O", "O", "O", "O", "O", "O", "O", "O", "O", "O", "O", "O", "O", "O", "O", "O", "La", "La", "La", "La", "Si", "Si", "Si", "Si", "La", "La", "La", "La", "O", "O", "O", "O", "O", "O", "O", "O", "O", "O", "Cd", "Cd", "Cd", "Cd", "Cd", "Cd", "Cd", "Cd", "Cd", "Cd", "Cd", "Cd", "Cd", "Cd", "Cd", "Cd", "Cd", "Cd", "Cd", "Cd", "Cd", "Cd", "Cd", "Cd", "Cd", "Cd", "Cd", "Cd", "Cd", "Cd", "Cd", "Cd", "Cd", "Cd", "Cd", "Cd", "Cd", "Cd", "Cd", "Cd", "Cd", "Cd", "Cd", "Cd", "Cd", "Cd", "Cd", "Cd", "Cd", "Cd", "Cd", "Cd", "Cd", "Cd", "Cd", "Cd", "Cd", "Cd", "Cd", "Cd", "Cd", "Cd", "Cd", "Cd", "Cd", "Cd", "Cd", "Cd", "Cd", "Cd", "Cd", "Cd", "Cd", "Cd", "Cd", "Cd"], "positions_angstrom": [[-1.15, 0.616, 5.5], [-10.854, 0.616, 5.5], [-4.599, 3.894, 5.762], [-14.304, 3.894, 5.762], [-7.136, 2.738, 5.928], [-16.841, 2.738, 5.928], [-2.465, 5.598, 6.047], [-12.169, 5.598, 6.047], [-7.154, 6.542, 6.165], [-16.858, 6.542, 6.165], [-2.511, 2.685, 6.361], [-12.216, 2.685, 6.361], [-8.574, 0.905, 6.425], [-18.278, 0.905, 6.425], [-1.699, 6.926, 6.542], [-11.404, 6.926, 6.542], [-5.698, 3.066, 6.633], [-15.403, 3.066, 6.633], [-8.412, 4.7, 6.858], [-18.116, 4.7, 6.858], [-4.842, 6.151, 6.825], [-14.547, 6.151, 6.825], [-0.263, 2.878, 7.126], [-9.968, 2.878, 7.126], [-4.922, 1.775, 7.206], [-14.626, 1.775, 7.206], [-0.341, 6.518, 7.402], [-10.046, 6.518, 7.402], [-2.771, 0.322, 7.454], [-12.476, 0.322, 7.454], [-6.142, 4.211, 7.765], [-15.847, 4.211, 7.765], [-2.663, 3.203, 8.635], [-12.368, 3.203, 8.635], [-6.057, 7.144, 8.937], [-15.762, 7.144, 8.937], [-8.469, 0.986, 8.927], [-18.174, 0.986, 8.927], [-3.936, 5.603, 9.116], [-13.64, 5.603, 9.116], [-8.627, 4.664, 9.195], [-18.332, 4.664, 9.195], [-3.975, 1.092, 9.443], [-13.679, 1.092, 9.443], [-0.358, 2.798, 9.576], [-10.063, 2.798, 9.576], [-3.194, 4.318, 9.734], [-12.899, 4.318, 9.734], [-7.126, 0.577, 9.789], [-16.83, 0.577, 9.789], [-0.274, 6.537, 9.946], [-9.979, 6.537, 9.946], [-6.35, 4.889, 10.086], [-16.055, 4.889, 10.086], [-1.666, 0.945, 10.34], [-11.371, 0.945, 10.34], [-6.379, 1.868, 10.385], [-16.083, 1.868, 10.385], [-1.83, 4.703, 10.556], [-11.535, 4.703, 10.556], [-4.241, 3.455, 10.637], [-13.946, 3.455, 10.637], [-7.688, 6.955, 10.896], [-17.392, 6.955, 10.896], [-4.109, 0.508, 11.855], [-13.806, 0.493, 11.856], [-7.587, 4.017, 12.106], [-17.288, 3.999, 12.13], [-0.284, 2.779, 12.201], [-9.988, 2.769, 12.199], [-5.42, 5.607, 12.352], [-15.135, 5.598, 12.348], [-0.436, 6.514, 12.402], [-10.148, 6.509, 12.4], [-5.458, 2.584, 12.648], [-15.158, 2.584, 12.646], [-1.828, 0.94, 12.77], [-11.539, 0.93, 12.774], [-4.677, 6.891, 12.96], [-14.39, 6.882, 12.962], [-8.627, 3.156, 13.019], [-18.337, 3.149, 13.043], [-1.756, 4.671, 13.158], [-11.468, 4.679, 13.18], [-7.855, 6.365, 13.28], [-17.563, 6.369, 13.271], [-3.18, 2.8, 13.56], [-12.891, 2.796, 13.568], [-7.866, 1.876, 13.62], [-17.623, 1.853, 13.664], [-3.328, 6.481, 13.811], [-13.067, 6.472, 13.844], [-5.728, 0.309, 13.843], [-15.483, 0.315, 13.784], [-9.161, 4.26, 14.124], [-18.872, 4.264, 14.139], [-5.641, 3.192, 14.973], [-15.375, 3.206, 14.972], [-9.002, 7.203, 15.257], [-18.742, 7.156, 15.336], [-1.744, 0.978, 15.324], [-11.482, 0.91, 15.322], [-6.924, 5.611, 15.494], [-16.609, 5.654, 15.488], [-1.84, 4.622, 15.629], [-11.535, 4.622, 15.635], [-6.97, 1.271, 15.918], [-16.605, 1.219, 15.912], [-3.352, 2.78, 15.921], [-13.064, 2.756, 15.926], [-6.11, 4.352, 16.07], [-15.811, 4.38, 16.058], [-0.416, 0.568, 16.2], [-10.089, 0.592, 16.133], [-3.243, 6.536, 16.315], [-12.906, 6.545, 16.385], [-9.307, 4.693, 16.441], [-19.031, 4.815, 16.44], [-4.666, 0.926, 16.685], [-14.366, 0.896, 16.516], [-9.394, 1.972, 16.591], [-19.082, 1.874, 16.793], [-4.677, 4.725, 16.748], [-14.379, 4.73, 16.746], [-7.159, 3.507, 16.982], [-16.883, 3.567, 16.986], [-0.999, 6.899, 17.245], [-10.554, 6.927, 17.245], [-7.772, 9.095, 19.978], [-6.695, 6.366, 19.77], [-5.686, 11.041, 19.734], [-10.786, 9.933, 19.649], [-9.803, 7.146, 19.47], [-8.776, 11.915, 20.172], [-13.861, 10.661, 19.942], [-12.858, 7.942, 19.983], [-11.817, 5.196, 20.166], [-15.923, 8.672, 19.974], [-14.895, 5.928, 19.883], [-18.956, 9.376, 19.275], [-17.916, 6.637, 19.882], [-16.869, 11.366, 19.417], [-22.058, 10.174, 19.9], [-20.943, 7.372, 19.639], [-19.909, 12.038, 20.107], [-24.128, 8.335, 19.084], [-23.12, 5.642, 20.077], [-9.142, 10.181, 22.757], [-8.112, 7.432, 22.659], [-7.073, 12.145, 22.742], [-12.199, 10.967, 22.75], [-11.154, 8.221, 22.588], [-10.16, 5.49, 22.842], [-15.327, 11.808, 22.685], [-14.287, 9.063, 22.748], [-13.259, 6.299, 22.826], [-17.372, 9.842, 22.642], [-16.335, 7.1, 22.706], [-20.381, 10.572, 22.739], [-19.393, 7.856, 22.542], [-18.342, 5.112, 22.758], [-23.448, 11.367, 22.685], [-22.444, 8.62, 22.573], [-21.415, 5.889, 22.784], [-6.054, 9.392, 22.678], [-24.478, 6.67, 22.739], [-7.697, 8.939, 25.537], [-6.676, 6.189, 25.537], [-5.654, 10.903, 25.537], [-10.762, 9.724, 25.537], [-9.74, 6.975, 25.537], [-8.719, 11.688, 25.537], [-13.826, 10.51, 25.537], [-12.805, 7.76, 25.537], [-11.783, 5.011, 25.537], [-15.869, 8.546, 25.537], [-14.848, 5.796, 25.537], [-18.934, 9.331, 25.537], [-17.912, 6.582, 25.537], [-16.891, 11.295, 25.537], [-21.999, 10.117, 25.537], [-20.977, 7.368, 25.537], [-19.956, 12.081, 25.537], [-24.042, 8.153, 25.537], [-23.02, 5.404, 25.537], [-9.059, 10.117, 28.322], [-8.038, 7.367, 28.322], [-7.016, 12.081, 28.322], [-12.124, 10.902, 28.322], [-11.102, 8.153, 28.322], [-10.081, 5.404, 28.322], [-15.188, 11.688, 28.322], [-14.167, 8.939, 28.322], [-13.145, 6.189, 28.322], [-17.232, 9.724, 28.322], [-16.21, 6.975, 28.322], [-20.296, 10.51, 28.322], [-19.275, 7.76, 28.322], [-18.253, 5.011, 28.322], [-23.361, 11.295, 28.322], [-22.339, 8.546, 28.322], [-21.318, 5.796, 28.322], [-5.994, 9.331, 28.322], [-24.382, 6.582, 28.322]]}, "structure_relaxed_by_DFT": {"cell_angstrom": [[0.0, 7.463, 0.0], [-19.409, 0.0, 0.0], [0.0, 0.0, 33.823]], "elements": ["O", "O", "O", "O", "O", "O", "O", "O", "O", "O", "La", "La", "La", "La", "Si", "Si", "Si", "Si", "La", "La", "La", "La", "O", "O", "O", "O", "O", "O", "O", "O", "O", "O", "O", "O", "O", "O", "O", "O", "O", "O", "O", "O", "La", "La", "La", "La", "Si", "Si", "Si", "Si", "La", "La", "La", "La", "O", "O", "O", "O", "O", "O", "O", "O", "O", "O", "O", "O", "O", "O", "O", "O", "O", "O", "O", "O", "La", "La", "La", "La", "Si", "Si", "Si", "Si", "La", "La", "La", "La", "O", "O", "O", "O", "O", "O", "O", "O", "O", "O", "O", "O", "O", "O", "O", "O", "O", "O", "O", "O", "La", "La", "La", "La", "Si", "Si", "Si", "Si", "La", "La", "La", "La", "O", "O", "O", "O", "O", "O", "O", "O", "O", "O", "Cd", "Cd", "Cd", "Cd", "Cd", "Cd", "Cd", "Cd", "Cd", "Cd", "Cd", "Cd", "Cd", "Cd", "Cd", "Cd", "Cd", "Cd", "Cd", "Cd", "Cd", "Cd", "Cd", "Cd", "Cd", "Cd", "Cd", "Cd", "Cd", "Cd", "Cd", "Cd", "Cd", "Cd", "Cd", "Cd", "Cd", "Cd", "Cd", "Cd", "Cd", "Cd", "Cd", "Cd", "Cd", "Cd", "Cd", "Cd", "Cd", "Cd", "Cd", "Cd", "Cd", "Cd", "Cd", "Cd", "Cd", "Cd", "Cd", "Cd", "Cd", "Cd", "Cd", "Cd", "Cd", "Cd", "Cd", "Cd", "Cd", "Cd", "Cd", "Cd", "Cd", "Cd", "Cd", "Cd"], "positions_angstrom": [[-1.15, 0.616, 5.5], [-10.854, 0.616, 5.5], [-4.599, 3.894, 5.762], [-14.304, 3.894, 5.762], [-7.136, 2.738, 5.928], [-16.841, 2.738, 5.928], [-2.465, 5.598, 6.047], [-12.169, 5.598, 6.047], [-7.154, 6.542, 6.165], [-16.858, 6.542, 6.165], [-2.511, 2.685, 6.361], [-12.216, 2.685, 6.361], [-8.574, 0.905, 6.425], [-18.278, 0.905, 6.425], [-1.699, 6.926, 6.542], [-11.404, 6.926, 6.542], [-5.698, 3.066, 6.633], [-15.403, 3.066, 6.633], [-8.412, 4.7, 6.858], [-18.116, 4.7, 6.858], [-4.842, 6.151, 6.825], [-14.547, 6.151, 6.825], [-0.263, 2.878, 7.126], [-9.968, 2.878, 7.126], [-4.922, 1.775, 7.206], [-14.626, 1.775, 7.206], [-0.341, 6.518, 7.402], [-10.046, 6.518, 7.402], [-2.771, 0.322, 7.454], [-12.476, 0.322, 7.454], [-6.142, 4.211, 7.765], [-15.847, 4.211, 7.765], [-2.663, 3.203, 8.635], [-12.368, 3.203, 8.635], [-6.057, 7.144, 8.937], [-15.762, 7.144, 8.937], [-8.469, 0.986, 8.927], [-18.174, 0.986, 8.927], [-3.936, 5.603, 9.116], [-13.64, 5.603, 9.116], [-8.627, 4.664, 9.195], [-18.332, 4.664, 9.195], [-3.975, 1.092, 9.443], [-13.679, 1.092, 9.443], [-0.358, 2.798, 9.576], [-10.063, 2.798, 9.576], [-3.194, 4.318, 9.734], [-12.899, 4.318, 9.734], [-7.126, 0.577, 9.789], [-16.83, 0.577, 9.789], [-0.274, 6.537, 9.946], [-9.979, 6.537, 9.946], [-6.35, 4.889, 10.086], [-16.055, 4.889, 10.086], [-1.666, 0.945, 10.34], [-11.371, 0.945, 10.34], [-6.379, 1.868, 10.385], [-16.083, 1.868, 10.385], [-1.83, 4.703, 10.556], [-11.535, 4.703, 10.556], [-4.241, 3.455, 10.637], [-13.946, 3.455, 10.637], [-7.688, 6.955, 10.896], [-17.392, 6.955, 10.896], [-4.091, 0.485, 11.846], [-13.794, 0.476, 11.844], [-7.561, 4.011, 12.092], [-17.264, 3.996, 12.117], [-0.263, 2.756, 12.178], [-9.966, 2.748, 12.179], [-5.422, 5.591, 12.36], [-15.136, 5.582, 12.351], [-0.431, 6.517, 12.389], [-10.14, 6.516, 12.389], [-5.445, 2.563, 12.646], [-15.15, 2.565, 12.647], [-1.822, 0.929, 12.776], [-11.538, 0.923, 12.778], [-4.659, 6.871, 12.96], [-14.372, 6.862, 12.955], [-8.602, 3.141, 13.0], [-18.314, 3.133, 13.022], [-1.729, 4.657, 13.155], [-11.434, 4.668, 13.177], [-7.829, 6.354, 13.278], [-17.537, 6.356, 13.269], [-3.154, 2.797, 13.56], [-12.872, 2.804, 13.562], [-7.825, 1.867, 13.601], [-17.579, 1.844, 13.639], [-3.312, 6.466, 13.821], [-13.043, 6.457, 13.835], [-5.709, 0.305, 13.838], [-15.46, 0.304, 13.783], [-9.136, 4.244, 14.108], [-18.852, 4.244, 14.123], [-5.616, 3.205, 14.963], [-15.363, 3.221, 14.97], [-8.97, 7.214, 15.24], [-18.714, 7.156, 15.305], [-1.715, 0.987, 15.333], [-11.452, 0.93, 15.321], [-6.898, 5.626, 15.506], [-16.608, 5.664, 15.505], [-1.82, 4.602, 15.627], [-11.51, 4.607, 15.642], [-6.944, 1.271, 15.907], [-16.574, 1.218, 15.909], [-3.34, 2.778, 15.92], [-13.054, 2.774, 15.916], [-6.082, 4.359, 16.063], [-15.793, 4.392, 16.061], [-0.378, 0.556, 16.186], [-10.055, 0.596, 16.124], [-3.213, 6.525, 16.325], [-12.88, 6.552, 16.397], [-9.261, 4.676, 16.441], [-18.994, 4.81, 16.43], [-4.646, 0.912, 16.691], [-14.334, 0.896, 16.496], [-9.341, 1.962, 16.606], [-19.015, 1.836, 16.806], [-4.652, 4.723, 16.759], [-14.366, 4.749, 16.755], [-7.122, 3.505, 16.98], [-16.854, 3.565, 17.0], [-0.953, 6.878, 17.229], [-10.523, 6.928, 17.233], [-7.765, 9.106, 19.846], [-6.694, 6.37, 19.784], [-5.692, 11.041, 19.678], [-10.767, 9.839, 19.745], [-9.779, 7.106, 19.458], [-8.753, 11.876, 20.072], [-13.842, 10.595, 19.906], [-12.833, 7.867, 19.946], [-11.805, 5.121, 19.97], [-15.866, 8.593, 19.869], [-14.863, 5.855, 19.884], [-18.884, 9.323, 19.24], [-17.885, 6.582, 19.872], [-16.805, 11.291, 19.396], [-22.025, 10.16, 19.834], [-20.901, 7.349, 19.597], [-19.868, 11.998, 20.003], [-24.108, 8.332, 19.076], [-23.103, 5.617, 19.959], [-9.209, 10.224, 22.663], [-8.189, 7.477, 22.581], [-7.141, 12.187, 22.662], [-12.273, 11.01, 22.645], [-11.24, 8.268, 22.586], [-10.241, 5.538, 22.648], [-15.389, 11.823, 22.622], [-14.339, 9.072, 22.646], [-13.309, 6.304, 22.682], [-17.424, 9.864, 22.525], [-16.4, 7.124, 22.628], [-20.463, 10.601, 22.638], [-19.443, 7.888, 22.497], [-18.413, 5.129, 22.662], [-23.52, 11.403, 22.516], [-22.515, 8.652, 22.566], [-21.474, 5.921, 22.627], [-6.132, 9.432, 22.588], [-24.543, 6.707, 22.632], [-7.701, 8.947, 25.337], [-6.68, 6.198, 25.337], [-5.658, 10.911, 25.337], [-10.766, 9.733, 25.337], [-9.744, 6.983, 25.337], [-8.723, 11.697, 25.337], [-13.83, 10.518, 25.337], [-12.809, 7.769, 25.337], [-11.787, 5.019, 25.337], [-15.873, 8.554, 25.337], [-14.852, 5.805, 25.337], [-18.938, 9.34, 25.337], [-17.916, 6.59, 25.337], [-16.895, 11.304, 25.337], [-22.003, 10.126, 25.337], [-20.981, 7.376, 25.337], [-19.96, 12.09, 25.337], [-24.046, 8.162, 25.337], [-23.024, 5.412, 25.337], [-9.063, 10.126, 28.122], [-8.041, 7.376, 28.122], [-7.02, 12.09, 28.122], [-12.128, 10.911, 28.122], [-11.106, 8.162, 28.122], [-10.085, 5.412, 28.122], [-15.192, 11.697, 28.122], [-14.171, 8.947, 28.122], [-13.149, 6.198, 28.122], [-17.236, 9.733, 28.122], [-16.214, 6.983, 28.122], [-20.3, 10.518, 28.122], [-19.279, 7.769, 28.122], [-18.257, 5.019, 28.122], [-23.365, 11.304, 28.122], [-22.343, 8.554, 28.122], [-21.322, 5.805, 28.122], [-5.998, 9.34, 28.122], [-24.386, 6.59, 28.122]]}, "run_times": ["search of a film's placings with PET-MAD (204 atoms): 317 s on 16 vCPUs (AMD EPYC).", "r²SCAN+rVV10 relaxation of a slab (204 atoms): 719 s on 60 vCPUs (Intel Xeon).", "r²SCAN+rVV10 relaxation of a slab, 4 runs (76 to 128 atoms): 212 to 879 s each on 16 vCPUs (AMD EPYC, Intel Xeon).", "r²SCAN+rVV10 levels of a slab (204 atoms): 353 s on 60 vCPUs (Intel Xeon)."]}